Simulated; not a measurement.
{"formula": "Sn3AsSe6", "space_group": "P2_1/m", "property": "orbital make-up of the electronic states", "method": {"name": "r²SCAN+rVV10, with Löwdin's projections of the states", "program": "our DFT code", "known_error": "In our tests on 61 crystals, our DFT code and VASP agreed within 0.05 eV on a centre and 1 point on a share nine times in ten, but another choice of orbitals often changes a share by 10 to 60% of itself, and typically moves a centre by 0.1 eV, or by 0.3 for an early metal's d and 0.7 for a metal's p."}, "notes": ["Our DFT code projects the states on free atoms' orbitals, made orthogonal by Löwdin's method, and our own script averages over energy, so counts and shares are approximate.", "A shell's centre is the mean energy of the middle 80% of its filled states, over all its element's atoms, and its marks are the means around their 10% and 90% points. Its count includes its share of the bonds, so a formally empty shell has one too.", "Energies are from the Fermi level, and states are counted down to −17 eV. A shell may have gaps between its marks, so its centre is a mean and needn't be a level. Weight in a distant band can pull a mark far out, and the centre too.", "Densities of states are of both spins, and are converged to about 5%, except beside narrow peaks and in dips. Those at the Fermi level are averaged over about 0.1 eV, so beside a steep edge they take in its tail.", "The rest of the states lies in shells that aren't named, such as most elements' outer s, or in no orbital, as between the atoms.", "These states are calculated without spin–orbit coupling, which would split Se 4p and Sn 5p."], "values": {"filled_shells": {"Sn 5s": {"electrons_per_atom": 1.6, "centre_eV": -6.94, "lower_mark_eV": -11.4, "upper_mark_eV": -1.5}, "Sn 5p": {"electrons_per_atom": 1.9, "centre_eV": null, "lower_mark_eV": null, "upper_mark_eV": -2.0}, "As 4s": {"electrons_per_atom": 1.9, "centre_eV": -10.7, "lower_mark_eV": -15.0, "upper_mark_eV": -2.2}, "As 4p": {"electrons_per_atom": 2.7, "centre_eV": null, "lower_mark_eV": null, "upper_mark_eV": -2.5}, "Se 4p": {"electrons_per_atom": 4.4, "centre_eV": -3.19, "lower_mark_eV": -6.5, "upper_mark_eV": -1.4}}, "states_at_the_fermi_level_per_eV_per_atom": 0.32, "mean_states_per_eV_per_atom_in_ranges_from_the_fermi_level": {"−1.5 to 0 eV": 0.25, "−0.3 to 0 eV": 0.26, "0 to 0.3 eV": 0.27, "0 to 1.5 eV": 0.29}, "shares_at_the_fermi_level_percent": {"Se 4p": 55, "Sn 5s": 25, "Sn 5p": 8, "As 4p": 5, "As 4s": 2, "the rest": 5}, "states_at_the_fermi_level_per_eV_per_atom_of_its_element": {"Sn 5s": 0.26, "Sn 5p": 0.085, "As 4s": 0.056, "As 4p": 0.17, "Se 4p": 0.29}}, "structure": {"cell": {"a": 9.443, "b": 3.892, "c": 14.243, "beta": 97.83}, "sites": [["Sn", "2e", 0.0499, 0.25, 0.1529], ["Sn", "2e", 0.4435, 0.25, 0.7263], ["Sn", "2e", 0.8504, 0.25, 0.4268], ["As", "2e", 0.6588, 0.25, 0.9529], ["Se", "2e", 0.1414, 0.25, 0.439], ["Se", "2e", 0.1507, 0.25, 0.7091], ["Se", "2e", 0.1654, 0.25, 0.9826], ["Se", "2e", 0.5395, 0.25, 0.1162], ["Se", "2e", 0.5586, 0.25, 0.4068], ["Se", "2e", 0.7514, 0.25, 0.7833]], "relaxed_in": "r²SCAN+rVV10", "starting_structure": "a calculated one from the Alexandria database"}, "ground_state": {"method": "r²SCAN+rVV10", "program": "our DFT code", "energy_above_hull_meV_per_atom": 72, "magnetic_order": "none"}, "notes_on_the_results": {"notes": ["Part of Sn 5p lies far down, among the s bands, which pull its lower mark down to −13.8 eV, and can pull its centre too, which comes out at −5.32 eV, so neither is given as a value.", "Part of As 4p lies far down, among the s bands, which pull its lower mark down to −11.6 eV, and can pull its centre too, which comes out at −5.03 eV, so neither is given as a value.", "Within 1.5 eV of the Fermi level the density of states, per eV and atom and averaged over about 0.1 eV, is highest (0.71) at the lower end of that range. Within 1.5 eV of the Fermi level it is lowest (0.047) at −0.55 eV."]}, "run_times": {"this_property": ["Our DFT code, r²SCAN+rVV10 single point with density of states (20 atoms, 108 k-points, 595-point k-mesh for the density of states): 1.7 min on 16 vCPUs (AMD EPYC)."]}}